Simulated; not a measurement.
{"formula": "C6H8O5", "space_group": "P2/c", "property": "Bader charges", "method": {"name": "r²SCAN+rVV10, with Bader's analysis of the density", "program": "our DFT code", "known_error": "In our tests on over 100 crystals, our DFT code's and VASP's mean charges of an element differed by 0.01 e in the median, and by about 0.3 e at most, in perchlorates, where our DFT code's match a calculation with all the electrons."}, "notes": ["Sites are numbered by element in the order of the structure's list, and are given only where an element's atoms differ by 0.05 e or more.", "A Bader charge is not an oxidation state: in a salt it's usually smaller, and in an alloy it also counts how the atoms share the space.", "Our own script averages the atoms' charges, and gives any maximum of the density on a bond between two like atoms of a non-metal or metalloid to those atoms.", "The remaining notes are on the crystal's structure and ground state.", "In a crystal of molecules, the gap in r²SCAN+rVV10 was typically 35 to 45% narrower than by G₀W₀ in our tests."], "structure": {"cell": {"a": 13.313, "b": 3.52, "c": 16.585, "beta": 128.51}, "sites": [["C", "4g", 0.0614, 0.1204, 0.1008], ["C", "4g", 0.0698, 0.0429, 0.4636], ["C", "4g", 0.13, 0.0752, 0.064], ["C", "4g", 0.3708, 0.4107, 0.9312], ["C", "4g", 0.4333, 0.4455, 0.3951], ["C", "4g", 0.4366, 0.355, 0.0358], ["H", "4g", 0.0555, 0.2011, 0.8096], ["H", "4g", 0.0723, 0.3728, 0.2131], ["H", "4g", 0.2245, 0.0035, 0.4774], ["H", "4g", 0.2315, 0.1403, 0.1138], ["H", "4g", 0.2704, 0.3319, 0.8768], ["H", "4g", 0.2779, 0.3625, 0.2568], ["H", "4g", 0.4293, 0.0936, 0.1373], ["H", "4g", 0.4422, 0.3198, 0.7513], ["O", "2e", 0, 0.6306, 0.25], ["O", "2f", 0.5, 0.8476, 0.25], ["O", "4g", 0.1268, 0.7684, 0.7014], ["O", "4g", 0.1348, 0.0866, 0.4246], ["O", "4g", 0.3714, 0.214, 0.0684], ["O", "4g", 0.3708, 0.3887, 0.2922]], "relaxed_in": "r²SCAN+rVV10", "starting_structure": "a measured one from the Crystallography Open Database"}, "values": {"mean_charges_e": {"C": 0.36, "H": 0.5, "O": -1.23}, "charges_of_unlike_sites_e": {"C1": 0.53, "C2": 0.53, "C3": 0.01, "C4": 0.01, "C5": 0.53, "C6": 0.54, "H1": 0.63, "H2": 0.65, "H3": 0.64, "H4": 0.08, "H5": 0.06, "H6": 0.65, "H7": 0.65, "H8": 0.63}, "mean_basin_volumes_Å3": {"C": 8.7, "H": 2.7, "O": 15.6}}, "ground_state": {"method": "r²SCAN+rVV10", "program": "our DFT code", "energy_above_hull_meV_per_atom": 173, "magnetic_order": "none"}, "notes_on_the_results": {"notes": ["The remaining notes are on the crystal's structure and ground state.", "Its volume ends 6% smaller than in the measured structure from which it began. The calculation leaves out thermal and zero-point expansion."]}, "run_times": {"this_property": ["Our DFT code, r²SCAN+rVV10 single point with Bader charges (76 atoms, 72 k-points): 33 s on 16 vCPUs (AMD EPYC)."]}}